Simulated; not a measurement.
{"formula": "CsPt(SO4)2", "space_group": "P-1", "property": "lattice thermal conductivity", "of": {"temperature_K": 300}, "method": {"name": "the phonons' Boltzmann equation with three-phonon, four-phonon and isotope scattering but none by spins, and wave-like tunnelling between branches, on forces from r²SCAN", "program": "The DFT code, and phono3py 4.13, with our own scripts for the force constants, the four-phonon rates and the isotopes' scattering", "known_error": "In our test of r²SCAN near 300 K on 44 crystals that are bonded in three dimensions, it lay typically 13% above single crystals' measured values and 50% above polycrystals', and one in ten was off by a factor of 2. None of those was a metal or a magnet, or held hydrogen. Our first tests had four-phonon rates from the quartic constants alone. With this record's method, on r²SCAN's or r²SCAN+rVV10's forces from the DFT code, 68 crystals' conductivities near 300 K lay a median of 12% above their measured values, and missed them by a factor of 1.3 on average. Most of those have no molecular ion."}, "notes": ["The crystal is taken as perfectly ordered, and any mixing of its elements on one kind of site, as in a solid solution, would usually lower the conductivity, and greatly if their masses differ widely.", "The conductivity is a mean over directions, for the perfect lattice as it is at 0 K, whether or not that survives to this temperature.", "The force constants were fitted to the forces in 70 randomly displaced supercells, with Born charges found by perturbation theory with PBEsol+U, on the crystal as relaxed in that, with a U of 2.5 eV on Pt.", "The forces are those of the antiferromagnetic state that was calculated, at 0 K. Heat that the spins carry is left out, and so is their scattering of phonons. That scattering would lower the lattice's part, above all where the spins are disordered. In our test at 300 K, MnF₂, MnO and MnTe, and NiO and Fe₂O₃ with a U, came out at 0.7 to 1.4 times their measured conductivities, but Cr₂O₃ at 3.4 times.", "The strongest bonds set the cubic forces' share, which says little of a loosely held atom.", "The carriers' medians are weighted by the heat that each mode carries, and that of the free path needn't be the product of the other two. These medians follow whichever modes still carry the heat, so more scattering can raise them.", "The carriers' speed along a direction is only its part that way, and the figures that name no direction are of the mean.", "Branches are counted from the lowest at each wavevector.", "The phonons' mesh has 715 wavevectors, and a listed mode's share of the heat is that of all its equivalent wavevectors together. The modes nearest Γ also stand for the longer waves that the mesh misses, so their shares, and those of the lowest frequencies, depend on the mesh.", "Tunnelling between branches is in the conductivity, and is left out of the shares of the heat and of the medians.", "An element's sites are numbered in the order in which the structure lists them.", "The heat capacity and the diffusivity too are the vibrations' alone.", "Wavevectors q are in the reciprocal axes of the conventional cell.", "The values leave out spin–orbit coupling.", "The remaining notes are on the crystal's structure and ground state.", "With spin–orbit coupling a gap in r²SCAN is usually too narrow, so it needn't be nearer the real one than the gap without.", "The magnetic orders were compared without spin–orbit coupling, which is strong on Pt, and can change which is lowest.", "r²SCAN can choose the wrong magnetic order, or give one to a crystal that really has none."], "caution": "Some of these results are doubtful; see the notes after them.", "structure": {"cell": {"a": 4.226, "b": 5.225, "c": 9.146, "alpha": 78.33, "beta": 89.81, "gamma": 76.07}, "sites": [["Cs", "1a", 0, 0, 0], ["Pt", "1g", 0, 0.5, 0.5], ["S", "2i", 0.461, 0.6189, 0.7276], ["O", "2i", 0.2121, 0.7255, 0.5934], ["O", "2i", 0.2454, 0.5805, 0.3218], ["O", "2i", 0.3317, 0.4602, 0.85], ["O", "2i", 0.4439, 0.1499, 0.2423]], "relaxed_in": "r²SCAN", "starting_structure": "a calculated one from the Open Quantum Materials Database"}, "values": {"conductivity_W_per_m_K": 1.4, "conductivity_by_axis_W_per_m_K": {"a": 2.9, "b": 0.61, "c": 0.9}, "principal_conductivities_W_per_m_K": [0.42, 0.9, 2.9], "isotopically_pure_conductivity_W_per_m_K": 1.4, "conductivity_in_100_nm_grains_W_per_m_K": 1.3, "conductivity_by_axis_within_one_100_nm_grain_W_per_m_K": {"a": 2.6, "b": 0.54, "c": 0.82}, "frequency_below_which_heat_is_carried_in_100_nm_grains_cm-1": {"50%": 54, "90%": 395}, "percent_of_heat_by_the_lowest_three_branches_in_100_nm_grains": 49, "lattice_thermal_diffusivity_mm2_per_s": 0.8, "isochoric_heat_capacity_MJ_per_m3_K": 1.74, "heat_carriers": {"median_free_path_nm": 4.9, "median_speed_km_per_s": 1.5, "median_lifetime_ps": 3.6, "percent_of_heat_capacity_that_carries_half_the_heat": 6.0}, "heat_carriers_along_the_best_direction": {"median_speed_km_per_s": 1.4, "median_lifetime_ps": 2.8, "percent_of_heat_capacity_that_carries_half_the_heat": 5.8}, "heat_carriers_along_the_worst_direction": {"median_speed_km_per_s": 0.82, "median_lifetime_ps": 5.8, "percent_of_heat_capacity_that_carries_half_the_heat": 0.89}, "frequency_below_which_heat_is_carried_cm-1": {"50%": 49, "90%": 379}, "percent_of_heat_by_frequency_cm-1": {"0 to 100": 67, "100 to 200": 16, "200 to 300": 6, "300 to 400": 3, "400 to 500": 1, "500 to 600": 5, "over 600": 3}, "percent_of_heat_by_branch": {"1": 15, "2": 17, "3": 22, "4": 5, "5": 4, "6": 3, "7 to 36": 35}, "modes_that_carry_the_most_heat": [{"branch": 3, "at": "q = (1/13, 0, 0)", "equivalent_wavevectors": 2, "frequency_cm-1": 21, "speed_km_per_s": 3.4, "lifetime_ps": 32, "percent_of_heat": 3.1}, {"branch": 3, "at": "q = (1/13, 1/11, 0)", "equivalent_wavevectors": 2, "frequency_cm-1": 23, "speed_km_per_s": 3.3, "lifetime_ps": 14, "percent_of_heat": 1.3}, {"branch": 3, "at": "q = (0, 0, 1/5)", "equivalent_wavevectors": 2, "frequency_cm-1": 23, "speed_km_per_s": 3.0, "lifetime_ps": 11, "percent_of_heat": 1.0}, {"branch": 3, "at": "q = (0, 1/11, 0)", "equivalent_wavevectors": 2, "frequency_cm-1": 11, "speed_km_per_s": 1.8, "lifetime_ps": 34, "percent_of_heat": 0.9}, {"branch": 3, "at": "q = (1/13, −1/11, 0)", "equivalent_wavevectors": 2, "frequency_cm-1": 23, "speed_km_per_s": 2.8, "lifetime_ps": 12, "percent_of_heat": 0.7}, {"branch": 3, "at": "q = (2/13, 0, 0)", "equivalent_wavevectors": 2, "frequency_cm-1": 40, "speed_km_per_s": 2.9, "lifetime_ps": 12, "percent_of_heat": 0.6}, {"branch": 2, "at": "q = (1/13, 0, 1/5)", "equivalent_wavevectors": 2, "frequency_cm-1": 17, "speed_km_per_s": 1.8, "lifetime_ps": 23, "percent_of_heat": 0.6}, {"branch": 3, "at": "q = (2/13, 1/11, 0)", "equivalent_wavevectors": 2, "frequency_cm-1": 42, "speed_km_per_s": 3.0, "lifetime_ps": 10, "percent_of_heat": 0.6}], "heat_capacity_weighted_anharmonic_linewidth_percent_of_frequency": 2.5, "cubic_forces_at_classical_thermal_displacements_percent_of_harmonic": 14, "four_phonon_percent_of_heat_carrying_phonons_scattering": 12, "tunnelling_percent_of_conductivity": 9}, "ground_state": {"method": "r²SCAN", "program": "dft", "energy_above_hull_meV_per_atom": 4, "magnetic_order": "antiferromagnetic"}, "notes_on_the_results": {"notes": ["The isotopes' scattering is by Tamura's formula, with each atom's density of modes from our own sum over 27,777 wavevectors, in place of phono3py's widths.", "The four-phonon rates are our own sum of the golden rule. Beside the quartic constants, their amplitude has the cubic ones in second order, which cancel much of the quartic term where stiff bonds swing.", "Resonances, which the three-phonon rates already count, are subtracted from the four-phonon ones, and a rate that then falls below zero is set to zero.", "The direction of the lowest principal value lies 2° from the normal to a and c.", "The conductivity would be 15% higher without four-phonon scattering, and 7% lower in the relaxation-time approximation.", "Our own correction for the longest sound waves, which phono3py's mesh samples poorly, gives 6% of the conductivity.", "The grains' walls are taken to scatter every phonon. The conductivity in grains includes 0.13 W/(m K) of tunnelling, which was calculated again with the walls' scattering added to the modes' widths. The values by axis within one grain include tunnelling.", "Tunnelling isn't calculated again for the mean values without four-phonon scattering and with one isotope of each element, but is held at 0.13 W/(m K).", "By the fitted force constants, the lowest optical mode at Γ is 54 cm⁻¹, with 69% of its kinetic energy on Cs and 20% on Pt; and the lowest mode of the waves that double the cell, at q = (0, 0, 1/2), is 23 cm⁻¹, with 44% of its kinetic energy on Cs, 39% on O (16% on O4 and 14% on O3) and 17% on S. Under 40 cm⁻¹ the fit can be off by tens of cm⁻¹, and can hide a weak instability. A mode can be low because its atoms are heavy, so these shares needn't show which atom is held most loosely.", "The fitted force constants give no imaginary phonon.", "Its harmonic spectrum, by frozen waves, leaves it unsettled whether any mode is imaginary.", "The remaining notes are on the crystal's structure and ground state.", "Without a U, the gap in r²SCAN of a compound with moments on an open d shell can be several times too narrow."]}, "run_times": {"this_property": ["Drawing of randomly displaced supercells: 2 s on 4 vCPUs (AMD EPYC).", "r²SCAN single point, 74 runs (spin-polarised): from 14 s (96 atoms, 4 k-points) to 2.0 min (120 atoms, 8 k-points) on 16 vCPUs, summing to 49 min.", "PBEsol+U single point, 4 runs (24 atoms, spin-polarised): from 6 s (32 k-points) to 20 s (128 k-points) on 16 vCPUs (AMD EPYC), summing to 52 s.", "PBEsol+U single point, 2 runs (24 atoms, 16 k-points, spin-polarised, light settings): 29 to 31 s each on 4 vCPUs (Intel Xeon).", "PBEsol+U search for the lowest filling of the orbitals, 2 runs (24 atoms, 12 k-points, spin-polarised, light settings): 15 to 16 s each on 4 vCPUs (Intel Xeon).", "PBEsol+U relaxation (24 atoms, 60 k-points, spin-polarised, 10 steps): 43 s on 16 vCPUs (Intel Xeon).", "PBEsol+U single point with band energies, 2 runs (24 atoms, 108 k-points, spin-polarised): 42 s (bands at 75 k-points) and 57 s (bands at 186 k-points) on 16 vCPUs (Intel Xeon).", "PBEsol+U DFPT permittivity and Born charges with their ground state (24 atoms, 108 k-points, further k-points of its own for the field's response, spin-polarised): 2.2 min on 16 vCPUs (AMD EPYC).", "phono3py and our own script, phonon Boltzmann transport with three-phonon scattering and randomly sampled four-phonon processes, after a fit of force constants to given forces (12 atoms, 715 three-phonon q-points): 17 min on 16 vCPUs (AMD EPYC).", "Together these used 19 vCPU-hours."]}}